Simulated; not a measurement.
{"formula": "Li3N", "space_group": "P6/mmm", "property": "relaxed structure and ground state", "method": {"name": "r²SCAN+D3", "program": "dft", "in_general": "The crystal is relaxed with density functional theory in a plane-wave PAW code, using r²SCAN+D3, with spin. That is r²SCAN, a meta-GGA functional, with the D3(BJ) correction for dispersion forces. DFT starts from a learned potential's guess (PET-MAD or PET-OMat) where that lies near the starting structure, and from the starting structure too where the guess goes far. A few collinear magnetic orders are tried wherever a moment survives, and the relaxation keeps the starting symmetry unless such an order lowers it. All this is at 0 K, for perfectly ordered crystals, without zero-point energy, spin–orbit coupling or a Hubbard U. D3 adds an attraction between pairs of atoms, whose strength goes by their elements and their numbers of neighbours. It is used with Becke–Johnson damping and without its three-body term. D4 has one, but its pair terms differ too, since they depend on charges and have other fitted numbers. In the binding between layers, chains or molecules, that difference outweighed the triples in about half of 38 crystals that we compared. For some elements the pairs' strength can change abruptly with the number of neighbours, which put steps of up to 75 meV per atom in the energies of their measured crystals as we scaled the cells. Such steps turned up with Cr, Mn, Fe, Co, Ni, Ge, Mo, Tc, Ru, Pd, In, Sn, W, Re, Tl and Pb, though seldom with some of them."}, "structure": {"cell": {"a": 3.574, "c": 3.816}, "sites": [["Li", "1a", 0, 0, 0], ["Li", "2d", "1/3", "2/3", 0.5], ["N", "1b", 0, 0, 0.5]], "relaxed_in": "r²SCAN+D3", "starting_structure": "a measured one from the Crystallography Open Database", "before_relaxation": {"space_group": "P6/mmm", "cell": {"a": 3.677, "c": 3.88}, "sites": [["Li", "1a", 0, 0, 0], ["Li", "2d", "1/3", "2/3", 0.5], ["N", "1b", 0, 0, 0.5]]}}, "values": {"volume_Å3_per_atom": 10.55, "density_g_per_cm3": 1.37, "formation_energy_eV_per_atom": -0.502, "band_gap_eV": 1.57, "least_direct_gap_eV": 1.79, "magnetic_order": "none"}, "measured": ["Measured at an unlisted temperature: a = 3.677 Å and c = 3.880 Å (Cabana et al., Inorganic Chemistry, 2004; COD 4311893). The relaxed volume is 7.1% smaller."], "notes_on_the_results": {"notes": ["Relaxed Li₃N: space group P6/mmm, 4 atoms in the primitive cell, 10.55 Å³ per atom, 1.37 g/cm³", "Neighbours: Li1 has 2 N at 1.91 Å (180° apart). Li2 has 3 Li at 2.06 Å and 3 N at 2.06 Å. N has 8 Li (2 at 1.91 and 6 at 2.06 Å) [NLi₈ hexagonal bipyramid].", "Formation energy: −0.502 eV per atom, from bcc Li (space group Im-3m) and N₂ molecules.", "Magnetism: no moments survive from a start with parallel spins.", "Band gap (r²SCAN+D3): 1.57 eV, indirect, from A to Γ. The least direct gap is 1.79 eV, at Γ."]}, "run_times": {"this_calculation": ["r²SCAN+D3 single point, 2 runs (4 atoms): 1 s (1,210 k-points) and 2 s (294 k-points, spin-polarised) on 4 vCPUs (AMD EPYC).", "r²SCAN+D3 relaxation (4 atoms, 294 k-points, 5 steps): 3 s on 4 vCPUs (AMD EPYC).", "r²SCAN+D3 single point with band energies, 3 runs (4 atoms, 294 k-points): from 1 s (bands at 26 k-points) to 3 s (bands at 128 k-points) on 4 vCPUs (AMD EPYC), summing to 5 s.", "s-dftd3, D3 dispersion energies at several volumes (4 atoms): 1 s on 4 vCPUs (Intel Xeon).", "Together these used 48 vCPU-seconds."]}}